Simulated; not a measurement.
{"formula": "NaPuBr4", "space_group": "C2/m", "property": "refractive index and optical absorption", "method": {"name": "r²SCAN+rVV10 by independent particles, moved to HSE06's gap, without excitons, local fields, phonons or spin–orbit coupling", "program": "dft", "known_error": "We have no test on magnets, and in our tests on 54 other crystals with direct gaps over 1.2 eV, it missed the refractive index measured below the gap by 3% on average."}, "notes": ["Spin–orbit coupling, which is left out, splits a partly filled f shell, and may change the gap and this spectrum markedly.", "The onsets share the error of HSE06's gap. We have no test on such magnets, and in our tests on four magnetic dioxides of actinides HSE06 missed the measured gap by 0.3 eV on average.", "The remaining notes are on the crystal's structure and ground state.", "A partly filled 5f shell has several states in r²SCAN, and a calculation can end in one that is up to 0.1 eV per atom above the lowest, with another gap and another ranking of the magnetic orders.", "r²SCAN puts the filled 5f levels of plutonium too high and the empty ones too low, so the real gap may be much wider than r²SCAN's, as it was by 1.5 to 2 eV in our tests of three dioxides.", "With spin–orbit coupling a gap in r²SCAN+rVV10 is usually too narrow, so it needn't be nearer the real one than the gap without.", "r²SCAN+rVV10 can choose the wrong magnetic order, or give one to a crystal that really has none."], "caution": "Some of these results are doubtful; see the notes after them.", "structure": {"cell": {"a": 12.597, "b": 4.356, "c": 7.326, "beta": 100.9}, "sites": [["Na", "2a", 0, 0, 0], ["Pu", "2d", 0, 0.5, 0.5], ["Br", "4i", 0.1279, 0, 0.3882], ["Br", "4i", 0.3777, 0, 0.1358]], "relaxed_in": "r²SCAN+rVV10", "starting_structure": "a calculated one from the Alexandria database"}, "values": {"refractive_index_at_long_wavelengths": 1.76, "electronic_permittivity": 3.09, "refractive_index_at_589_nm": 1.79, "refractive_index_at_589_nm_by_polarisation": {"at 16° from a": 1.74, "along b": 1.8, "at 26° from c": 1.82}, "birefringence_at_long_wavelengths": 0.07, "birefringence_at_589_nm": 0.077, "abbe_number": 38, "onset_of_direct_absorption_at_1_per_μm_eV": 3.89, "onset_above_band_gap_eV": 0.47, "onset_of_direct_absorption_at_10_per_μm_eV": 5.8, "direct_absorption_at_589_nm_per_μm": 0, "efficiency_of_an_ideal_solar_cell_0.5_μm_thick_by_direct_absorption_percent": 0.3}, "ground_state": {"method": "r²SCAN+rVV10", "program": "dft", "energy_above_hull_meV_per_atom": 44, "magnetic_order": "antiferromagnetic"}, "notes_on_the_results": {"notes": ["Every transition is moved up by 2.36 eV, which makes the least direct gap 3.43 eV, as in HSE06. That is also its band gap, to within 0.02 eV.", "The transition across r²SCAN+rVV10's least direct gap is forbidden or nearly so: its Kane energy 2|p|²/m is under 0.01 eV. No transition at that point up to 3.0 eV higher has a mean Kane energy of 1 eV.", "Direct absorption that is under 1 per μm, but can still matter in a thick piece, begins at the least direct gap of 3.43 eV.", "Some polarisation reaches 1 per μm at 3.54 eV, but from 3.96 to 4.94 eV none does, and only at 4.99 eV do they all. The first polarisation lies at 14° from a and the last at 43° from a, 54° apart. In between, the strongest absorption falls back to 0.00 per μm, at 4.31 eV.", "Up to 10 eV, the mean ε₂, smoothed by 0.1 eV, has peaks of 2.4 at 6.4 eV, 3.3 at 8.1 eV and 3.4 at 9.0 eV.", "The shift exceeds the gap that it corrects, so the strength of the absorption near the edge is uncertain. Where that absorption is strong, the index is uncertain too, even at long wavelengths. In a magnet one shift for all transitions is crude, and those within an ion's own shell, which colour many such crystals, are missing. Local fields would lower the index and the absorption most for light polarised perpendicular to its layers. In our tests on four layered semiconductors, that index less the one within the layers was 0.2 to 0.6 too high, so a large birefringence may be half the real one, and a small one many times too small or of the wrong sign. With Pu, spin–orbit coupling could lower the edge by anything from almost nothing to about 1.2 eV, and no value from this spectrum is corrected for that. If p, d or f levels of Pu form a band edge, spin–orbit coupling mixes them, which can brighten a weak or forbidden transition, though not one that parity forbids, and can shrink the spread between polarisations. r²SCAN+rVV10 misplaces the f levels of Pu, so the transitions from or to them are unreliable.", "A weaker band lies below the main absorption, and the onset at 1 per μm may be either's.", "The remaining notes are on the crystal's structure and ground state.", "The ground state's moments on plutonium are the spins alone, without the orbital moments that spin–orbit coupling brings. The real moments on plutonium, and their order, may be quite different, or they may vanish."]}, "run_times": {"this_property": ["HSE06 single point with band energies, 2 runs (12 atoms, 18 k-points, bands at 8 k-points, spin-polarised): 9.2 to 16 min each on 16 vCPUs (Intel Xeon).", "PBEsol+U single point, 2 runs (12 atoms, 8 k-points, spin-polarised): 20 to 51 s each on 4 vCPUs (Intel Xeon).", "PBEsol+U search for the lowest filling of the orbitals (12 atoms, 8 k-points, spin-polarised, light settings): 91 s on 4 vCPUs (Intel Xeon).", "r²SCAN+rVV10 single point with independent-particle optics, 2 runs (12 atoms, 120 k-points, spin-polarised): 2.7 min (1 k-point for the optics, 44 empty bands) and 7.0 min (93 empty bands, k·p interpolation between the k-points) on 16 vCPUs.", "Together these used 9.6 vCPU-hours."]}}